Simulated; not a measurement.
{"formula": "GaAl3P4", "space_group": "P-43m", "property": "a dopant's or impurity's charge states, levels and formation energy", "of": {"defect": "Nb on Ga's site"}, "series": ["Guests on Ga's site in GaAl3P4 (P-43m)", "Nb on Ga's site in different crystals"], "results": {"r²SCAN": {"method": {"name": "r²SCAN supercell at one k-point, searched from several starting structures in PBEsol, corrected for its size, and set against HSE06's band edges, with the energies of the states that are stable or nearly so from a larger supercell of 96 atoms", "program": "VASP 6.6.1 for the supercells and the alignment of the band edges, and our DFT code for the host's permittivities, gap in HSE06 and competing phases, with our own scripts for the search, the relaxations and the size correction", "known_error": "As it's run here, against 33 measured levels of 4d and 5d metals on a site (21 in Si or Ge), this method was 0.18 eV off on average, or 14% of the gap (35% at worst), and mostly too high, where guessing mid-gap is 26% off. Any that it didn't find in the gap (5) count as at its edge. That passed our mark. The tests of the method as it's run here weren't blind: the calculation, and our rules for which values count, were refined after results on those cases had been seen, though nothing was fitted to them. Formation energies were checked only for 8 interstitial 3d metals in Si, and were 0.43 eV (16%) from measured ones on average, and mostly too low.", "formation_energies": "They are VASP's, all raised by 0.01 eV, which is our DFT code's difference from it on single points at a charge of 0, each with its own elements. That is because VASP's PAW files here are lighter."}, "values": {"host_band_gap_in_HSE06_eV": 2.31, "stable_charges": [2, 1, 0], "transition_levels": [{"charges": "+2/+1", "above_valence_band_eV": 0.42, "below_conduction_band_eV": 1.89}, {"charges": "+1/0", "above_valence_band_eV": 0.99, "below_conduction_band_eV": 1.32}], "formation_energy_with_fermi_level_at_valence_band_top_eV": {"+2": 1.43, "+1": 1.84, "0": 2.83, "-1": 5.25, "-2": 8.18}, "formation_energy_with_fermi_level_in_mid_gap_eV": 2.83, "growth_for_these_energies": {"favours_the_defect": "most", "chemical_potentials_from_elements_at_0_K_eV": {"Nb": -1.22, "Ga": -0.06}, "in_equilibrium_with": ["solid GaP from the Materials Project", "solid NbP from the Materials Project"]}, "unpaired_electrons": {"+2": 0, "+1": 1, "0": 2}, "capture_of_a_carrier": {"charge_before": 1, "captures": "electron", "zero_phonon_line_eV": 1.32, "relaxation_energy_eV": 0.14, "mean_phonon_energy_meV": 45, "huang_rhys_factor": 3.1, "classical_barrier_to_nonradiative_capture_eV": 2.45, "emission_peak_if_radiative_eV": 1.18, "emission_width_at_300_K_eV": 0.22}}, "bader_charges": {"method": "Bader's partition of r²SCAN's density in our DFT code, on VASP's structures and spins, in units of e. They are usually much smaller than formal charges.", "by_the_cell's_charge": {"+2": {"guest": 1.63, "atom_that_it_replaces": 0.93, "nearest_neighbours": [{"element": "P", "count": 4, "mean_charge": -1.76, "in_the_perfect_crystal": -1.89}]}, "+1": {"guest": 1.51, "atom_that_it_replaces": 0.93, "nearest_neighbours": [{"element": "P", "count": 4, "mean_charge": -1.87, "in_the_perfect_crystal": -1.89}]}, "0": {"guest": 1.34, "atom_that_it_replaces": 0.93, "nearest_neighbours": [{"element": "P", "count": 4, "mean_charge": -1.98, "in_the_perfect_crystal": -1.89}]}}}, "second_code": {"method": "Our DFT code repeated the stable states in r²SCAN as single points on VASP's structures and spins, with its own PAW files and its own energies of the elements. It then searched each for a lower electronic state, with the spin free and the atoms held. The structures, the band edges, any change in a larger supercell and any hydrogen-like estimate are taken from the first calculation, so those aren't checked.", "levels_above_valence_band": {"(+2/+1)": {"VASP_eV": 0.42, "dft_eV": 0.43, "difference_as_percent_of_the_gap": 0.4}, "(+1/0)": {"VASP_eV": 0.99, "dft_eV": 0.98, "difference_as_percent_of_the_gap": -0.1}}, "formation_energy_from_the_elements_in_mid_gap": {"VASP_eV": 1.67, "dft_eV": 1.67, "difference_as_percent": 0.3}, "search_by_charge": {"+2": "It found no state more than 0.05 eV lower.", "+1": "It found no state more than 0.05 eV lower.", "0": "It found no state more than 0.05 eV lower."}}, "g0w0": {"method": "Our DFT code ran G₀W₀ from r²SCAN, without spin–orbit coupling, on the host's own cell, with a k-mesh of 3×3×3, and on the defect's closed shells, with the supercell's 48 sites and one k-point. A closed shell's quasiparticle gives the level with the atoms held, and our own code corrects that for the cell's size, taking its charge as a point. VASP's energy of the relaxation that follows is added where an electron leaves, and subtracted where one arrives. A level that takes several electrons at once is the mean of its steps. These levels weren't converged in the cell's size or checked against measurements, and a d or f level can depend strongly on the functional from which G₀W₀ starts.", "host's_gap_eV": 2.62, "levels": {"(+2/+1)": {"r²SCAN's_level_as_percent_of_HSE06's_gap": 18, "G₀W₀'s_level_above_its_valence_band_eV": 0.59, "as_percent_of_its_gap": 23, "steps": [{"from_charge": 2, "to_charge": 1, "G₀W₀'s_level_with_the_atoms_held_eV": 0.69, "r²SCAN's_relaxation_energy_eV": 0.14, "change_in_a_larger_supercell_eV": 0.04}]}}}}, "HSE06": {"method": {"name": "HSE06 supercell at one k-point, with the atoms relaxed from where r²SCAN left them after a search in PBEsol, and corrected for its size, with r²SCAN's changes of energy in a larger supercell of 96 atoms", "program": "Our DFT code, after the semilocal runs in VASP 6.6.1, with our own scripts for the search, the relaxations and the size correction", "known_error": "As it's run here, against 33 measured levels of 4d and 5d metals on a site (21 in Si or Ge), this method was 0.12 eV off on average, or 10% of the gap (32% at worst), and mostly too high, where guessing mid-gap is 26% off. Any that it didn't find in the gap (6) count as at its edge. That passed our mark. The tests of the method as it's run here weren't blind: the calculation, and our rules for which values count, were refined after results on those cases had been seen, though nothing was fitted to them."}, "values": {"host_band_gap_eV": 2.31, "stable_charges": [2, 1, 0], "transition_levels": [{"charges": "+2/+1", "above_valence_band_eV": 0.27, "below_conduction_band_eV": 2.03}, {"charges": "+1/0", "above_valence_band_eV": 0.9, "below_conduction_band_eV": 1.4}], "capture_of_a_carrier": {"charge_before": 1, "captures": "electron", "zero_phonon_line_eV": 1.4, "relaxation_energy_eV": 0.16, "mean_phonon_energy_meV": 46, "huang_rhys_factor": 3.4, "classical_barrier_to_nonradiative_capture_eV": 2.44, "emission_peak_if_radiative_eV": 1.24, "emission_width_at_300_K_eV": 0.24}}}, "DD-RSH-CAM": {"method": {"name": "DD-RSH-CAM supercell at one k-point, with the atoms relaxed from where r²SCAN left them after a search in PBEsol, and corrected for its size, with r²SCAN's changes of energy in a larger supercell of 96 atoms", "program": "Our DFT code, after the semilocal runs in VASP 6.6.1, with our own scripts for the search, the relaxations and the size correction", "known_error": "As it's run here, against 31 measured levels of 4d and 5d metals on a site (21 in Si or Ge), this method was 0.17 eV off on average, or 13% of the gap (32% at worst), and mostly too high, where guessing mid-gap is 25% off. Any that it didn't find in the gap (6) count as at its edge. That passed our mark. It gave no value for 2 more. The tests of the method as it's run here weren't blind: the calculation, and our rules for which values count, were refined after results on those cases had been seen, though nothing was fitted to them."}, "values": {"host_band_gap_eV": 2.46, "stable_charges": [2, 1, 0, -1], "transition_levels": [{"charges": "+2/+1", "above_valence_band_eV": 0.35, "below_conduction_band_eV": 2.11}, {"charges": "+1/0", "above_valence_band_eV": 0.95, "below_conduction_band_eV": 1.51}, {"charges": "0/-1", "above_valence_band_eV": 2.46, "below_conduction_band_eV": 0.0}], "capture_of_a_carrier": {"charge_before": 1, "captures": "electron", "zero_phonon_line_eV": 1.51, "relaxation_energy_eV": 0.16, "mean_phonon_energy_meV": 46, "huang_rhys_factor": 3.5, "classical_barrier_to_nonradiative_capture_eV": 2.81, "emission_peak_if_radiative_eV": 1.35, "emission_width_at_300_K_eV": 0.24}}}}, "agreement": "The functionals r²SCAN, HSE06 and DD-RSH-CAM agree that this defect can turn positive (a donor level), but not on whether it can also turn negative (an acceptor level): in r²SCAN and HSE06 it is stable at a charge of +2, +1 and 0; in DD-RSH-CAM at +2, +1, 0 and −1. A level counts here however deep it is, and needn't dope the crystal. Of the levels that can be compared, (+2/+1) differs most: r²SCAN, HSE06 and DD-RSH-CAM put it 18%, 12% and 14% of the way up their gaps, and differ by 6% of the gap. These results aren't independent: the hybrids start from r²SCAN's structures and spins, or from each other's, and try no other charge, and r²SCAN takes HSE06's band edges.", "formation_energy_from_the_elements_in_mid_gap": {"about": "The guest comes from its element at 0 K, and any atom that it replaces returns to its own, so no compound limits their chemical potentials. The Fermi level is in the middle of HSE06's gap, and each method has its own lowest charge there. The elements have r²SCAN's structures and magnetic orders in each method, but for weak moments and moves worth under 0.05 eV, and any change that r²SCAN found in a larger supercell is added in each. Unless it's noted otherwise, the r²SCAN and rev-vdW-DF2 values are VASP's, shifted by our DFT code's difference from it on single points in r²SCAN. The HSE06 value comes from the same code and supercells as its levels, with no dispersion forces. The rev-vdW-DF2 value comes from single points in VASP on r²SCAN's structures and spins, at each charge within 0.5 eV of the lowest in r²SCAN. HSE06's and rev-vdW-DF2's formation energies haven't been checked against measurements. HSE06's value rests on elemental Nb, and a hybrid is poorly suited to a metal with partly filled d bands.", "r²SCAN": {"program": "VASP, shifted towards our DFT code", "charge": 0, "energy_eV": 1.67}, "HSE06": {"program": "our DFT code", "charge": 0, "energy_eV": 1.66, "by_charge_with_fermi_level_at_valence_band_top_eV": {"+2": 0.48, "+1": 0.75, "0": 1.66}}, "rev-vdW-DF2": {"program": "VASP, shifted towards our DFT code", "charge": 0, "energy_eV": 2.09}, "agreement": {"on_the_sign": "they agree", "spread_eV": 0.43, "spread_as_percent_of_the_mean_size": 24}}, "explaining_quantities": {"about": "These are for the first supercell, and the charges that came out stable, except those whose energy is only an estimate. Each functional relaxes from the last one's structure, and stops once it's predicted to gain under 8 meV more (16 in r²SCAN, after its first step), so distances may be a few hundredths of an Å off its own minimum, or still the last one's. One k-point can split bonds that should be equal, by as much as 6% for a soft centre in a narrow gap, and so a splitting of that size doesn't show a real distortion. A guest's move off its site may be false too. Orbitals are Kohn–Sham ones at the supercell's one k-point, which misses the band edges, and count from that functional's own valence-band top with no correction for the cell's charge, so they aren't transition levels. The nearest atoms needn't all be bonded.", "host_band_edges_on_r²SCAN's_structure_with_the_mean_potentials_aligned": {"r²SCAN": {"valence_band_top_eV": 0.0, "conduction_band_bottom_eV": 1.94}, "HSE06": {"valence_band_top_eV": -0.29, "conduction_band_bottom_eV": 2.02}}, "host_static_permittivity_in_r²SCAN_principal_values": [10.0, 10.0, 10.0], "r²SCAN": {"moments_and_shares": "within VASP's atomic spheres", "nearest_atoms_of_the_replaced_atom_Å": {"P": [2.37, 2.37, 2.37, 2.37]}, "by_charge": {"+2": {"nearest_atoms_Å": {"P": [2.41, 2.42, 2.42, 2.42]}, "guest_off_its_site_Å": 0.02, "largest_move_of_a_host_atom_Å": 0.08, "the_cell's_moment_μB": 0, "highest_filled_orbital": {"eV": -0.67, "percent_on_the_guest": 2}, "lowest_empty_orbital": {"eV": 0.68, "percent_on_the_guest": 79}}, "+1": {"nearest_atoms_Å": {"P": [2.45, 2.45, 2.45, 2.45]}, "guest_off_its_site_Å": 0.01, "largest_move_of_a_host_atom_Å": 0.09, "the_cell's_moment_μB": 1, "moment_on_the_guest_μB": 0.71, "highest_filled_orbital": {"eV": 0.42, "percent_on_the_guest": 77}, "lowest_empty_orbital": {"eV": 0.92, "percent_on_the_guest": 80}}, "0": {"nearest_atoms_Å": {"P": [2.48, 2.48, 2.48, 2.48]}, "guest_off_its_site_Å": 0.01, "largest_move_of_a_host_atom_Å": 0.11, "the_cell's_moment_μB": 2, "moment_on_the_guest_μB": 1.32, "highest_filled_orbital": {"eV": 0.81, "percent_on_the_guest": 80}, "lowest_empty_orbital": {"eV": 2.07, "percent_on_the_guest": 61}}}}, "HSE06": {"moments_and_shares": "Hirshfeld's and Voronoi's, in our DFT code", "nearest_atoms_of_the_replaced_atom_Å": {"P": [2.37, 2.37, 2.37, 2.37]}, "by_charge": {"+2": {"nearest_atoms_Å": {"P": [2.4, 2.4, 2.4, 2.4]}, "guest_off_its_site_Å": 0.02, "largest_move_of_a_host_atom_Å": 0.08, "the_cell's_moment_μB": 0, "highest_filled_orbital": {"eV": -0.7, "percent_on_the_guest": 1}, "lowest_empty_orbital": {"eV": 1.19, "percent_on_the_guest": 54}}, "+1": {"nearest_atoms_Å": {"P": [2.43, 2.43, 2.43, 2.43]}, "guest_off_its_site_Å": 0.01, "largest_move_of_a_host_atom_Å": 0.08, "the_cell's_moment_μB": 1, "moment_on_the_guest_μB": 0.79, "highest_filled_orbital": {"eV": 0.2, "percent_on_the_guest": 50}, "lowest_empty_orbital": {"eV": 1.49, "percent_on_the_guest": 56}}, "0": {"nearest_atoms_Å": {"P": [2.45, 2.45, 2.46, 2.46]}, "guest_off_its_site_Å": 0.01, "largest_move_of_a_host_atom_Å": 0.08, "the_cell's_moment_μB": 2, "moment_on_the_guest_μB": 1.49, "highest_filled_orbital": {"eV": 0.66, "percent_on_the_guest": 55}, "lowest_empty_orbital": {"eV": 2.49, "percent_on_the_guest": 28}}}}, "DD-RSH-CAM": {"moments_and_shares": "Hirshfeld's and Voronoi's, in our DFT code", "nearest_atoms_of_the_replaced_atom_Å": {"P": [2.38, 2.38, 2.38, 2.38]}, "by_charge": {"+2": {"nearest_atoms_Å": {"P": [2.39, 2.39, 2.4, 2.39]}, "guest_off_its_site_Å": 0.02, "largest_move_of_a_host_atom_Å": 0.08, "the_cell's_moment_μB": 0, "highest_filled_orbital": {"eV": -0.7, "percent_on_the_guest": 1}, "lowest_empty_orbital": {"eV": 1.44, "percent_on_the_guest": 53}}, "+1": {"nearest_atoms_Å": {"P": [2.43, 2.43, 2.43, 2.43]}, "guest_off_its_site_Å": 0.02, "largest_move_of_a_host_atom_Å": 0.07, "the_cell's_moment_μB": 1, "moment_on_the_guest_μB": 0.81, "highest_filled_orbital": {"eV": 0.1, "percent_on_the_guest": 47}, "lowest_empty_orbital": {"eV": 1.71, "percent_on_the_guest": 55}}, "0": {"nearest_atoms_Å": {"P": [2.46, 2.46, 2.46, 2.46]}, "guest_off_its_site_Å": 0.01, "largest_move_of_a_host_atom_Å": 0.08, "the_cell's_moment_μB": 2, "moment_on_the_guest_μB": 1.53, "highest_filled_orbital": {"eV": 0.51, "percent_on_the_guest": 54}, "lowest_empty_orbital": {"eV": 2.69, "percent_on_the_guest": 26}}, "-1": {"nearest_atoms_Å": {"P": [2.47, 2.48, 2.48, 2.48]}, "guest_off_its_site_Å": 0.07, "largest_move_of_a_host_atom_Å": 0.15, "the_cell's_moment_μB": 3, "moment_on_the_guest_μB": 1.9, "highest_filled_orbital": {"eV": 2.01, "percent_on_the_guest": 32}, "lowest_empty_orbital": {"eV": 2.86, "percent_on_the_guest": 15}}}}}, "structure": {"host": {"relaxed_in": "r²SCAN", "relaxed_by": "our DFT code", "cell": {"a": 5.473}, "sites": [["Ga", "1a", 0, 0, 0], ["Al", "3c", 0, 0.5, 0.5], ["P", "4e", 0.2502, 0.2502, 0.2502]], "starting_structure": "an ordered model of a disordered alloy, made by putting other elements into a structure from the Materials Project or the Crystallography Open Database and relaxing it with the learned potential PET-OMat"}, "defect_in_r²SCAN": {"supercell_vectors_Å": [[-5.473, -5.473, 5.473], [-5.473, 5.473, 5.473], [-5.473, 0.0, -10.945]], "the_16_nearest_atoms_from_the_guest_by_charge_Å": {"+2": [["P", 1.38, -1.41, -1.39], ["P", -1.39, -1.41, 1.39], ["P", 1.4, 1.39, 1.39], ["P", -1.39, 1.39, -1.4], ["Al", -2.77, 0.04, 2.77], ["Al", -0.03, 2.77, 2.78], ["Al", -2.78, 2.77, 0.03], ["Al", -2.77, -2.78, -0.06], ["Al", 0.06, -2.78, 2.77], ["Al", 2.78, 0.04, -2.78], ["Al", 0.04, 2.77, -2.79], ["Al", 2.79, 2.77, -0.04], ["Al", 2.77, -2.78, 0.05], ["Al", 2.79, -0.05, 2.77], ["Al", -0.06, -2.78, -2.78], ["Al", -2.78, -0.06, -2.79]], "+1": [["P", 1.42, 1.43, 1.39], ["P", -1.4, -1.46, 1.39], ["P", -1.41, 1.43, -1.41], ["P", 1.4, -1.45, -1.4], ["Al", -2.75, 0.01, 2.75], ["Al", 2.75, 0.01, -2.76], ["Al", 2.77, -0.03, 2.75], ["Al", -2.76, -0.03, -2.77], ["Al", -0.01, 2.76, 2.77], ["Al", 0.04, -2.78, 2.76], ["Al", 0.02, 2.76, -2.78], ["Al", -2.78, 2.77, 0.01], ["Al", -0.03, -2.78, -2.78], ["Al", 2.79, 2.77, -0.03], ["Al", 2.77, -2.79, 0.02], ["Al", -2.77, -2.79, -0.03]], "0": [["P", 1.44, 1.42, 1.43], ["P", -1.44, 1.42, -1.43], ["P", 1.43, -1.44, -1.43], ["P", -1.43, -1.44, 1.43], ["Al", 0.0, 2.76, 2.76], ["Al", -2.76, -0.01, 2.75], ["Al", 0.0, 2.76, -2.76], ["Al", 2.76, -0.01, -2.76], ["Al", -2.76, 2.76, 0.0], ["Al", 2.77, 2.76, 0.0], ["Al", 0.01, -2.77, 2.76], ["Al", -2.76, -0.01, -2.77], ["Al", -0.01, -2.77, -2.76], ["Al", 2.77, -0.01, 2.76], ["Al", -2.76, -2.77, 0.0], ["Al", 2.76, -2.77, 0.0]]}}}, "notes": {"on all the methods": ["Charges from +2 to −2 were calculated, in a supercell of 48 atoms whose images lie 9.5 Å apart. There, at one mean-value k-point, away from Γ, VASP relaxed 35 defect structures with PBEsol, and then, with r²SCAN, the best at each charge that the defect held. A relaxation stops, often at its first step in the second functional, once it is predicted to gain under 4 meV more in the first or 8 meV in the second (16 after its first step), and that gain is counted. One that runs out of steps may have up to 50 meV left. The size correction (after Kumagai and Oba) uses a static permittivity of 10.0. Of the structures in PBEsol, 16 began from random distortions, at charges of +2, +1, 0 and −1. Where PBEsol left other forms near the best there, the lowest few were relaxed in r²SCAN too. That stage found no clearly lower state that is counted.", "Only the nearest neighbours are listed, so longer bonds may be left out.", "Every value leaves out spin–orbit coupling, which in r²SCAN narrows the host's gap by 0.02 eV (1%).", "The host was relaxed with its symmetry kept. On a coarser k-mesh that both codes took, VASP's gap with the supercell's PAW files differs from our DFT code's in HSE06 by +0.003 eV (+0.1%), and in DD-RSH-CAM by +0.009 eV (+0.4%).", "DD-RSH-CAM's share of exact exchange comes from the electronic permittivity in r²SCAN, and wasn't made self-consistent. Fitted to the screening in the random-phase approximation on r²SCAN's bands, its inverse range is 1.24 Å⁻¹.", "The search can still miss a lower structure. In 91 settled defects of a random sample, twelve further random starting structures at each charge that they held lowered the least energy at some Fermi level by over 0.1 eV in 11, in r²SCAN's first supercell. The median of those falls was 0.4 eV (17% of the gap), and the largest 1.9 eV. Counting unstable charges too, 27 of 424 states fell by over 0.1 eV. This record's values include no such further random structures.", "To scale any error here, 0.1 eV is 4.3% of this crystal's gap in HSE06. The tests and other runs of ours that the methods' notes cite mostly used earlier builds of the programs."], "on r²SCAN": ["Aligned by the mean electrostatic potential, HSE06's valence-band top lies 0.29 eV below r²SCAN's, and its conduction-band bottom 0.08 eV above r²SCAN's, whose gap is 1.94 eV with the supercell's settings. Unless it is said below, a deep level stays put while those edges move, so its depth changes by that edge's shift.", "With r²SCAN, VASP also relaxed the states that are stable or nearly so in a larger supercell, of 96 atoms whose images lie 13.4 Å apart, and corrected them likewise. That changed their energies by −0.07 eV at +2, −0.03 eV at +1, −0.01 eV at 0 and −0.06 eV at −1. The results include those changes, while the structures and the relaxation that follows a capture are the first cell's. Any other charge takes the change of the nearest one that was repeated. Counting from the valence-band top, the first cell alone gave (+2/+1) at 0.38 eV; (+1/0) at 0.97 eV.", "No negative state was found to be stable in the gap (though the crossing (0/−1) lies only 0.12 eV inside the conduction band).", "At a charge of +2, it has 4 P at 2.42 Å, where Ga had 4 P at 2.37 Å. At a charge of +1, with one unpaired electron and 84% of the atoms' spin on one Nb, it has 4 P at 2.45 Å, where Ga had 4 P at 2.37 Å. At a charge of 0, with two unpaired electrons and 85% of the atoms' spin on one Nb, it has 4 P at 2.48 Å, where Ga had 4 P at 2.37 Å.", "These energies put the crystal 3 meV per atom above its competing phases of other formulas, which is within the functional's error, so it is taken as level with them, which narrows the chemical potentials' range or fixes them.", "At a charge of +1 the defect can capture an electron from the conduction-band bottom, which frees 1.32 eV. The atoms then move, by 0.8 amu^½ Å in mass-weighted distance, and give 0.14 eV to phonons, so the emission peaks at 1.18 eV. Of that relaxation, 0.05 eV is the correction for the cell's size, mostly for the ions' polarisation beyond it. The motion and its forces are only those within the cell. By the forces that set off that motion, the phonons' mean energy is 45 meV, and so the Huang–Rhys factor is 3.1. That makes the band 0.19 eV wide at half its height in the cold, and 0.22 eV at 300 K. The two states' parabolas cross 2.5 eV up, which is the classical barrier to capture without light. Any error in HSE06's gap passes into these energies. Stiff modes rule the phonons' mean energy, so the Huang–Rhys factor is a lower bound. This isn't the light of a transition within Nb's own d or f shells, which wasn't calculated. In our tests of an earlier version of this method in GaN, emission peaks were 0.15 to 0.9 eV too low, or 4 to 26% of its gap.", "Where Nb has a partly filled d or f shell, its levels are less sure, since r²SCAN misplaces such a shell.", "The chemical potentials rest on energies at 0 K in r²SCAN, by our DFT code, of the elements, the host and any competing phases, each relaxed within its symmetry and searched for lower magnetic states in small cells. Those phases were picked from lists of known and predicted crystals by earlier calculations and learned potentials' estimates, so one may have been missed. Unmeasured cells that seem to be only the host with a little of the guest weren't counted.", "The formation energy depends only on the difference between the two chemical potentials, and other pairs may give the same."], "on HSE06": ["Our DFT code then relaxed the perfect cell and five of the defect's structures in HSE06, on the same lattice. The perfect cell's atoms hardly moved. The valence-band top and the gap of 2.31 eV are HSE06's by our DFT code for the crystal's own cell, whose atoms were relaxed likewise, but on a k-mesh and with its symmetry kept. That hardly changed the gap.", "At each structure's end our DFT code searched for a lower electronic state, with the net spin free. The atoms were held in that search, so it can miss a state that is lower only once they have moved. For the states that count it found none more than 0.03 eV lower.", "With r²SCAN, VASP also relaxed the states that are stable or nearly so in a larger supercell, of 96 atoms whose images lie 13.4 Å apart, and corrected them likewise. That changed their energies by −0.07 eV at +2, −0.03 eV at +1, −0.01 eV at 0 and −0.06 eV at −1. HSE06 wasn't run in that cell, and its energies at those charges are given the same changes. Any other charge takes the change of the nearest one that was repeated.", "As the Fermi level rises through the gap, the defect's charge goes from +2 to +1, then 0. (+2/+1) lies 0.27 eV above the valence-band top and 2.03 eV below the conduction-band bottom. (+1/0) lies 0.90 eV above the valence-band top and 1.40 eV below the conduction-band bottom. No negative state was found to be stable in the gap (though the crossing (0/−1) lies only 0.05 eV inside the conduction band).", "Counting from the valence-band top, the study from r²SCAN's energies, in the same gap, has (+2/+1) at 0.42 eV; (+1/0) at 0.99 eV.", "At a charge of +2, it has 4 P at 2.40 Å, where Ga had 4 P at 2.37 Å. At a charge of +1, with one unpaired electron and 79% of the atoms' spin on one Nb, it has 4 P at 2.43 Å, where Ga had 4 P at 2.37 Å. At a charge of 0, with two unpaired electrons and 74% of the atoms' spin on one Nb, it has 4 P at 2.45 Å, where Ga had 4 P at 2.37 Å.", "The defect's own relaxation in HSE06 gained 0.01 eV at +2, 0.01 eV at +1, 0.01 eV at 0, 0.01 eV at −1 and 0.01 eV at −2.", "At a charge of +1 the defect can capture an electron from the conduction-band bottom, which frees 1.40 eV. The atoms then move, by 0.9 amu^½ Å in mass-weighted distance, and give 0.16 eV to phonons, so the emission peaks at 1.24 eV. Of that relaxation, 0.05 eV is the correction for the cell's size, mostly for the ions' polarisation beyond it. The motion and its forces are only those within the cell. By the forces that set off that motion, the phonons' mean energy is 46 meV, and so the Huang–Rhys factor is 3.4. That makes the band 0.20 eV wide at half its height in the cold, and 0.24 eV at 300 K. The two states' parabolas cross 2.4 eV up, which is the classical barrier to capture without light. Any error in HSE06's gap passes into these energies. Stiff modes rule the phonons' mean energy, so the Huang–Rhys factor is a lower bound. This isn't the light of a transition within Nb's own d or f shells, which wasn't calculated. This hybrid's light, as it's calculated here, wasn't checked against measurement.", "Where Nb has a partly filled d or f shell, its levels are less sure, since its starting structures and spins come from semilocal functionals, and a hybrid too can misplace such a shell. That near the valence-band top, and at so high a charge, (+2/+1) may not lie in the gap at all, given the error of the correction for the cell's size."], "on DD-RSH-CAM": ["Our DFT code then relaxed the perfect cell and five of the defect's structures in DD-RSH-CAM, on the same lattice. The perfect cell's atoms moved by up to 0.01 Å, which gained 0.01 eV, and the defect's structures were given the same moves beforehand. The valence-band top and the gap of 2.46 eV are DD-RSH-CAM's by our DFT code for the crystal's own cell, whose atoms were relaxed likewise, but on a k-mesh and with its symmetry kept. That widened the gap by 0.01 eV. DD-RSH-CAM's share of exact exchange falls from 100% at short range to 13% at long range, which is the inverse of the crystal's electronic permittivity, and is half way between at 0.4 Å.", "At each structure's end our DFT code searched for a lower electronic state, with the net spin free. The atoms were held in that search, so it can miss a state that is lower only once they have moved. For the states that count it found none more than 0.03 eV lower.", "With r²SCAN, VASP also relaxed the states that are stable or nearly so in a larger supercell, of 96 atoms whose images lie 13.4 Å apart, and corrected them likewise. That changed their energies by −0.07 eV at +2, −0.03 eV at +1, −0.01 eV at 0 and −0.06 eV at −1. DD-RSH-CAM wasn't run in that cell, and its energies at those charges are given the same changes. Any other charge takes the change of the nearest one that was repeated.", "As the Fermi level rises through the gap, the defect's charge goes from +2 to +1, then 0, then −1. (+2/+1) lies 0.35 eV above the valence-band top and 2.11 eV below the conduction-band bottom. (+1/0) lies 0.95 eV above the valence-band top and 1.51 eV below the conduction-band bottom. (0/−1) lies 2.46 eV above the valence-band top and 0.00 eV below the conduction-band bottom.", "Counting from the valence-band top, the study from r²SCAN's energies, in HSE06's gap of 2.3 eV, has (+2/+1) at 0.42 eV; (+1/0) at 0.99 eV. That puts (+2/+1) 1.89 eV and (+1/0) 1.32 eV below HSE06's conduction-band bottom.", "At a charge of +2, it has 4 P at 2.39 Å, where Ga had 4 P at 2.38 Å. At a charge of +1, with one unpaired electron and 80% of the atoms' spin on one Nb, it has 4 P at 2.43 Å, where Ga had 4 P at 2.38 Å. At a charge of 0, with two unpaired electrons and 76% of the atoms' spin on one Nb, it has 4 P at 2.46 Å, where Ga had 4 P at 2.38 Å. At a charge of −1, with three unpaired electrons and 63% of the atoms' spin on one Nb, it has 4 P at 2.48 Å, where Ga had 4 P at 2.38 Å.", "The defect's own relaxation in DD-RSH-CAM gained 0.03 eV at +2, 0.03 eV at +1, 0.02 eV at 0, 0.02 eV at −1 and 0.02 eV at −2.", "At a charge of +1 the defect can capture an electron from the conduction-band bottom, which frees 1.51 eV. The atoms then move, by 0.9 amu^½ Å in mass-weighted distance, and give 0.16 eV to phonons, so the emission peaks at 1.35 eV. Of that relaxation, 0.05 eV is the correction for the cell's size, mostly for the ions' polarisation beyond it. The motion and its forces are only those within the cell. By the forces that set off that motion, the phonons' mean energy is 46 meV, and so the Huang–Rhys factor is 3.5. That makes the band 0.20 eV wide at half its height in the cold, and 0.24 eV at 300 K. The two states' parabolas cross 2.8 eV up, which is the classical barrier to capture without light. Any error in DD-RSH-CAM's gap passes into these energies. Stiff modes rule the phonons' mean energy, so the Huang–Rhys factor is a lower bound. This isn't the light of a transition within Nb's own d or f shells, which wasn't calculated. This hybrid's light, as it's calculated here, wasn't checked against measurement.", "Where Nb has a partly filled d or f shell, its levels are less sure, since its starting structures and spins come from semilocal functionals, and a hybrid too can misplace such a shell.", "The level (0/−1) lies so near the conduction-band bottom that the charge −1 may not be stable."]}, "run_times": ["HSE06 single point, with a search for lower states, in our DFT code, 2 runs (48 atoms): 61 to 78 s each on 8 vCPUs (AMD EPYC).", "HSE06 relaxation, with a search for lower states, in our DFT code, 6 runs (48 atoms): 26 to 315 s each on 8 vCPUs (AMD EPYC, Intel Xeon).", "HSE06 band edges of the host in our DFT code (8 atoms): 6 s on 16 vCPUs (AMD EPYC).", "HSE06 relaxation of the host's own cell in our DFT code (8 atoms): 13 s on 8 vCPUs (AMD EPYC).", "HSE06 band edges of the host in our DFT code (8 atoms): 11 s on 8 vCPUs (AMD EPYC).", "DD-RSH-CAM single point, with a search for lower states, in our DFT code, 2 runs (48 atoms): 70 to 109 s each on 8 vCPUs (AMD EPYC).", "DD-RSH-CAM relaxation, with a search for lower states, in our DFT code, 6 runs (48 atoms): 40 to 705 s each on 8 vCPUs (AMD EPYC, Intel Xeon).", "DD-RSH-CAM band edges of the host in our DFT code (8 atoms): 5 s on 16 vCPUs (AMD EPYC).", "DD-RSH-CAM relaxation of the host's own cell in our DFT code (8 atoms): 17 s on 8 vCPUs (AMD EPYC).", "DD-RSH-CAM band edges of the host in our DFT code (8 atoms): 25 s on 8 vCPUs (Intel Xeon).", "HSE06 single point of a reference in our DFT code, 2 runs (1 to 4 atoms): 20 to 23 s each on 8 vCPUs (AMD EPYC).", "r²SCAN single point, with a search for lower states, in our DFT code, 4 runs (48 atoms): 18 to 106 s each on 8 vCPUs (AMD EPYC, Intel Xeon).", "r²SCAN single point of a reference in our DFT code, 2 runs (1 to 4 atoms): 4 to 6 s each on 8 vCPUs (AMD EPYC).", "G₀W₀ of the host in our DFT code (8 atoms): 7 s on 16 vCPUs (AMD EPYC).", "G₀W₀ of a doped supercell in our DFT code (48 atoms): 56 s on 16 vCPUs (Intel Xeon)."]}